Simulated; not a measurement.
{"formula": "ZrNiSn", "space_group": "F-43m", "property": "relaxed structure and ground state", "method": {"name": "PBE+D3", "program": "dft", "in_general": "The crystal is relaxed with density functional theory in a plane-wave PAW code, using PBE+D3, with spin. That is PBE, a GGA functional, with the D3(BJ) correction for dispersion forces. DFT starts from a learned potential's guess (PET-MAD or PET-OMat) where that lies near the starting structure, and from the starting structure too where the guess goes far. A few collinear magnetic orders are tried wherever a moment survives, and the relaxation keeps the starting symmetry unless such an order lowers it. All this is at 0 K, for perfectly ordered crystals, without zero-point energy, spin–orbit coupling or a Hubbard U."}, "values": {"volume_Å3_per_atom": 18.77, "density_g_per_cm3": 7.92, "formation_energy_eV_per_atom": -0.721, "band_gap_eV": 0.53, "least_direct_gap_eV": 0.9, "magnetic_order": "none"}, "structure": {"cell": {"a": 6.084}, "sites": [["Zr", "4a", 0, 0, 0], ["Ni", "4c", 0.25, 0.25, 0.25], ["Sn", "4b", 0.5, 0.5, 0.5]], "relaxed_in": "PBE+D3", "starting_structure": "a calculated one from the Materials Project", "before_relaxation": {"space_group": "F-43m", "cell": {"a": 6.115}, "sites": [["Zr", "4a", 0, 0, 0], ["Ni", "4c", 0.25, 0.25, 0.25], ["Sn", "4b", 0.5, 0.5, 0.5]]}}, "notes_on_the_results": {"notes": ["Relaxed ZrNiSn: space group F-43m, 3 atoms in the primitive cell, 18.77 Å³ per atom, 7.92 g/cm³", "Neighbours: Zr has 4 Ni at 2.63 Å and 6 Sn at 3.04 Å. Ni has 4 Sn at 2.63 Å and 4 Zr at 2.63 Å. Sn has 4 Ni at 2.63 Å and 6 Zr at 3.04 Å.", "Formation energy: −0.721 eV per atom, from hcp Zr (space group P6_3/mmc), ferromagnetic fcc Ni (space group Fm-3m) and white Sn (space group I4_1/amd; PBE+D3 puts this form 49 meV per atom lower than grey Sn).", "Magnetism: no moments survive from a start with parallel spins.", "Band gap (PBE+D3): 0.53 eV, indirect, from Γ to X. The least direct gap is 0.90 eV, at X."]}, "run_times": {"this_calculation": ["PBE+D3 single point, 3 runs (3 atoms): from 2 s (864 k-points) to 7 s (6×6×6 k-mesh, spin-polarised) on 4 vCPUs, summing to 12 s.", "PBE+D3 relaxation (3 atoms, 7×7×7 k-mesh, 4 steps): 7 s on 4 vCPUs (AMD EPYC).", "PBE+D3 single point with band energies, 2 runs (3 atoms, 7×7×7 k-mesh): 2 s (bands at 6 k-points) and 5 s (bands at 84 k-points) on 4 vCPUs (AMD EPYC).", "s-dftd3, D3 dispersion energies at several volumes (3 atoms): 1 s on 4 vCPUs (AMD EPYC).", "Together these used 1.8 vCPU-minutes."]}}